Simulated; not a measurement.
{"property": "core-level binding energies and their shifts (XPS)", "surface": "bare NiSi(010), in the setting Pnma, whose b is the shortest axis", "species": "EtCOOH (propionic acid), adsorbed whole. 1 of its O is bonded to 1 Si of the surface; 1 of its C is bonded to 1 Si of the surface; 1 of its O is bonded to 1 Ni of the surface. Within the slab 2 Ni–Si bonds opened.", "structure_from": "r²SCAN+rVV10 in our DFT code relaxed it, after a search with a learned potential. It's the lowest structure found in which the adsorbate stays whole, but the search also met a lower product of a reaction. In that functional it lies at -2.00 eV from the clean slab and the free adsorbate.", "series": ["Core levels after adsorption of the carboxylic acids, RCOOH, on bare NiSi(010), in the setting Pnma, whose b is the shortest axis, changing the group R", "Core levels after adsorption of ethyl compounds, EtX, on bare NiSi(010), in the setting Pnma, whose b is the shortest axis, changing the head group X", "Core levels after adsorption of EtCOOH on bare silicides and aluminides, changing the compound"], "slab": "The slab was cut from the bulk crystal, with 5 atomic layers. The lowest 2 are held at the bulk's places. Here its cell has 40 Ni, 40 Si, 3 C, 2 O and 6 H in all, on 1.13 nm², which makes 0.89 of the added species per nm². This five-layer slab takes a (1×2) distortion of up to 0.5 Å, which is calculated and not a measured one, and an adsorbate can change it. The clean face is metastable, as a rearranged form of a slab of 80 atoms lies about 0.1 eV lower in r²SCAN+rVV10.", "definition": "A binding energy is the energy that takes one electron out of that atom's core shell, with the other electrons relaxed and the nuclei held, as in the main line of an X-ray photoelectron spectrum (XPS). It counts from the Fermi level. For a shift from a gas, the clean face's work function is added. A shift is this line less the other, so that a positive one is a higher binding energy. Its initial-state part is the change in the depth of the shell's Kohn–Sham level without a hole, and its final-state part is the rest, which is negative where the hole is better screened. Satellites, multiplets and vibrations are left out.", "method": "Plane-wave PAW DFT in VASP 6.6.1, in r²SCAN, RPBE and PBEsol, all on that one structure, with a cutoff of 450 eV, real-space projectors, Gaussian smearing of 0.15 eV, a shifted 3×3 mesh, and the Coulomb kernel cut off across the vacuum. The PAW files are Ni, Si_GW, C, O and H. Each energy is the difference of two self-consistent total energies, with and without the hole (ΔSCF). The hole is spherical and has no spin, and the rest of the core is frozen. The runs have no spin. The electron goes to the Fermi level. Our own classical correction, for a charge and its mirror image with the calculated dipole, takes out the repulsion of the hole's periodic images. Charges are Bader's, from critic2, and count the hole's own. They're only a rough guide to a shift, since a hole makes its atom's basin swell, and the border between two atoms of one element moves easily. So a species' gain of Bader electrons overstates what the hole draws from the slab, most of all where its atom is bonded to the surface. A bond here is a distance within about 0.4 Å of the sum of two covalent radii.", "scale": "The calculation gives only differences, so each functional is made to match one measured line of each element, which no shift depends on: O 1s at 539.9 eV in H2O gas (as given by Ozaki et al., 2016); C 1s at 290.84 eV in CH4 gas (as given by Wang and Chong, 2025); Ni 2p3/2 at 852.8 eV from the Fermi level in NiAl (as given by Hsu et al., 1988); Si 2p3/2 at 107.1 eV in SiH4 gas (our estimate from the 107.3 eV that Ozaki et al., 2016 give for Si 2p, which we take for the doublet's centre).", "known_errors": "Our lab check was on faces of metals, clean and with atoms or small molecules. r²SCAN missed 19 measured shifts of the substrate's own top atoms by 0.07 eV on average, or 20% of their mean size (RPBE by 0.06 eV and PBEsol by 0.06 eV), and by 0.1 at most, and had the right sign in 15 of the 15 of 0.2 eV or more. It missed 34 binding energies by 0.20 eV on average, or 0.05% (RPBE by 0.26 eV and PBEsol by 0.27 eV), and by 0.7 at most. In a change of those from one species or surface to another it missed by 0.29 eV, or 23% of the changes' mean size. That met our own marks. It had no case like this one, with such a species on this sort of substrate, so these values' errors may be larger. The scale of Ni is set in a metallic crystal, and carries over to other materials less well. On such scales r²SCAN's binding energies of gases were off from measurements by -0.1 to +0.1 eV for Sn, -1.2 to -0.3 eV for Ti, -1.1 to -0.3 eV for Cr, +0.3 to +0.4 eV for Fe and +0.2 to +0.9 eV for Co (at most 0.3%), and no other element was tested. A distance between such a line and another element's has that error too, and shifts between like compounds should be surer. On the molecules by which we chose the PAW files, r²SCAN's shifts differed on average from those of all-electron PySCF, whose whole core relaxes, by 0.03 eV for O (2%; 8 molecules; 0.05 eV in the final-state part alone), 0.05 eV for C (1%; 10 molecules; 0.03 eV in the final-state part alone), 0.08 eV for Ni (8%; 3 molecules; 0.23 eV in the final-state part alone) and 0.18 eV for Si (7%; 6 molecules; 0.11 eV in the final-state part alone). In tests on Al, Cu or Ru, a line moved by 0.02 eV on average and 0.07 at most with the holes twice as far apart, at the same coverage (6 holes, in PBEsol); by 0.01 eV on average and 0.02 at most with a finer k-mesh (6 holes, in PBEsol); by 0.04 eV on average and 0.14 at most with a cutoff of 600 eV and exact projectors (6 holes, in r²SCAN). At the top of a tall species the holes' distance moved one by 0.11 eV. No thicker slab of a metal was tested. No shift of a surface species from a free molecule was checked against measurements, and such a one also has the error of the face's vacuum level. The lines are for this coverage, and include the field of the species in the other cells. In three PBEsol tests outside metals, a quarter of the coverage moved a line by 0.14 to 0.37 eV, or 14 to 27% of the species' change to the vacuum level. A line also depends on its structure: bonds 0.02 Å shorter moved one molecule's Hf 4f by 0.22 eV.", "substrate": {"about": "Its own lines are of a hole in a supercell of 96 atoms of the bulk crystal, at the slab's calculated lattice. The scales' crystals have lattices of their own, so even a pure metal's line can differ a little from the one that sets its scale.", "binding_energy_eV": {"Ni 2p3/2": {"r²SCAN": 853.74, "RPBE": 853.68, "PBEsol": 853.66}, "Si 2p3/2": {"r²SCAN": 99.57, "RPBE": 99.68, "PBEsol": 99.77}}, "clean_face's_work_function_eV": {"r²SCAN": 4.72, "RPBE": 4.54, "PBEsol": 4.73}, "work_function_with_the_species_in_r²SCAN_eV": 4.53}, "lines": [{"line": "O 1s", "atom": "O1", "which_is": "O in EtCOOH, bonded to C, and to Si of the surface", "atoms_like_it_with_itself": 1, "bond_lengths_ang": {"C": [1.39], "surface Si": [1.69]}, "height_over_the_clean_face's_outermost_heavy_atom_ang": 1.5, "binding_energy_eV": {"r²SCAN": 531.35, "RPBE": 531.34, "PBEsol": 531.49}, "shifts": [{"from": "free EtCOOH's O bonded to C", "eV": {"RPBE": -2.07, "PBEsol": -1.91}, "initial-state_part_in_r²SCAN_eV": 1.09, "final-state_part_in_r²SCAN_eV": -3.08}], "in_r²SCAN": {"bader_charge_without_and_with_the_hole_e": [-1.37, -0.82], "species'_gain_of_bader_electrons_with_the_hole": 0.44, "correction_for_the_hole's_images_already_included_eV": -0.01}}, {"line": "C 1s", "atom": "C2", "which_is": "C in EtCOOH, bonded to 2 O and C, and to Si of the surface", "atoms_like_it_with_itself": 1, "bond_lengths_ang": {"O": [1.39, 1.48], "C": [1.52], "surface Si": [2.01]}, "height_over_the_clean_face's_outermost_heavy_atom_ang": 1.7, "binding_energy_eV": {"r²SCAN": 286.68, "RPBE": 286.64, "PBEsol": 286.77}, "shifts": [{"from": "free EtCOOH's C bonded to 2 O and C", "eV": {"r²SCAN": -3.56, "RPBE": -3.5, "PBEsol": -3.37}, "initial-state_part_in_r²SCAN_eV": 0.07, "final-state_part_in_r²SCAN_eV": -3.63}], "in_r²SCAN": {"bader_charge_without_and_with_the_hole_e": [0.41, -0.28], "species'_gain_of_bader_electrons_with_the_hole": 0.54, "correction_for_the_hole's_images_already_included_eV": -0.02}}, {"line": "O 1s", "atom": "O3", "which_is": "O in EtCOOH, bonded to H and C, and to Ni of the surface", "atoms_like_it_with_itself": 1, "bond_lengths_ang": {"H": [0.98], "C": [1.48], "surface Ni": [2.08]}, "height_over_the_clean_face's_outermost_heavy_atom_ang": 1.7, "binding_energy_eV": {"r²SCAN": 532.33, "RPBE": 532.33, "PBEsol": 532.42}, "shifts": [{"from": "free EtCOOH's O bonded to H and C", "eV": {"r²SCAN": -2.95, "RPBE": -3.01, "PBEsol": -2.85}, "initial-state_part_in_r²SCAN_eV": 0.47, "final-state_part_in_r²SCAN_eV": -3.42}], "in_r²SCAN": {"bader_charge_without_and_with_the_hole_e": [-1.17, null], "species'_gain_of_bader_electrons_with_the_hole": 0.52, "correction_for_the_hole's_images_already_included_eV": -0.01}}, {"line": "C 1s", "atom": "C4", "which_is": "C in EtCOOH, bonded to 2 H and 2 C", "atoms_like_it_with_itself": 1, "bond_lengths_ang": {"H": [1.1, 1.1], "C": [1.52, 1.52]}, "height_over_the_clean_face's_outermost_heavy_atom_ang": 3.0, "binding_energy_eV": {"r²SCAN": 284.72, "RPBE": 284.79, "PBEsol": 284.78}, "shifts": [{"from": "free EtCOOH's C bonded to 2 H and 2 C", "eV": {"RPBE": -2.02, "PBEsol": -1.95}, "initial-state_part_in_r²SCAN_eV": 0.09, "final-state_part_in_r²SCAN_eV": -2.08}], "in_r²SCAN": {"bader_charge_without_and_with_the_hole_e": [0.01, -1.07], "species'_gain_of_bader_electrons_with_the_hole": 0.4, "correction_for_the_hole's_images_already_included_eV": -0.13}}, {"line": "C 1s", "atom": "C5", "which_is": "C in EtCOOH, bonded to 3 H and C", "atoms_like_it_with_itself": 1, "bond_lengths_ang": {"H": [1.09, 1.09, 1.09], "C": [1.52]}, "height_over_the_clean_face's_outermost_heavy_atom_ang": 3.2, "binding_energy_eV": {"r²SCAN": 284.41, "RPBE": 284.48, "PBEsol": 284.39}, "shifts": [{"from": "free EtCOOH's C bonded to 3 H and C", "eV": {"r²SCAN": -1.81, "RPBE": -1.87, "PBEsol": -1.83}, "initial-state_part_in_r²SCAN_eV": 0.24, "final-state_part_in_r²SCAN_eV": -2.05}], "in_r²SCAN": {"bader_charge_without_and_with_the_hole_e": [0.0, -1.11], "species'_gain_of_bader_electrons_with_the_hole": 0.34, "correction_for_the_hole's_images_already_included_eV": -0.15}}, {"line": "Ni 2p3/2", "atom": "Ni6", "which_is": "surface Ni bonded to 4 Si, and to O of the species", "atoms_like_it_with_itself": 1, "bond_lengths_ang": {"Si": [2.23, 2.28, 2.3, 2.31], "species O": [2.08]}, "height_over_the_clean_face's_outermost_heavy_atom_ang": 0.1, "binding_energy_eV": {"r²SCAN": 852.83, "RPBE": 852.78, "PBEsol": 852.78}, "shifts": [{"from": "the substrate's own line", "eV": {"r²SCAN": -0.91, "RPBE": -0.9, "PBEsol": -0.89}, "initial-state_part_in_r²SCAN_eV": -0.78, "final-state_part_in_r²SCAN_eV": -0.13}], "in_r²SCAN": {"bader_charge_without_and_with_the_hole_e": [-0.29, 0.06], "correction_for_the_hole's_images_already_included_eV": 0.0}}, {"line": "Si 2p3/2", "atom": "Si7", "which_is": "surface Si bonded to 4 Ni and Si, and to O of the species", "atoms_like_it_with_itself": 1, "bond_lengths_ang": {"Ni": [2.27, 2.3, 2.32, 2.36], "Si": [2.59], "species O": [1.69]}, "height_over_the_clean_face's_outermost_heavy_atom_ang": 0.0, "binding_energy_eV": {"r²SCAN": 99.71, "RPBE": 99.79, "PBEsol": 99.87}, "shifts": [{"from": "the substrate's own line", "eV": {"r²SCAN": 0.15, "RPBE": 0.11, "PBEsol": 0.11}, "initial-state_part_in_r²SCAN_eV": 0.01, "final-state_part_in_r²SCAN_eV": 0.14}], "in_r²SCAN": {"bader_charge_without_and_with_the_hole_e": [1.18, 0.47], "correction_for_the_hole's_images_already_included_eV": 0.0}}, {"line": "Si 2p3/2", "atom": "Si8", "which_is": "surface Si bonded to 4 Ni and Si, and to C of the species", "atoms_like_it_with_itself": 1, "bond_lengths_ang": {"Ni": [2.29, 2.32, 2.37, 2.38], "Si": [2.54], "species C": [2.01]}, "height_over_the_clean_face's_outermost_heavy_atom_ang": 0.1, "binding_energy_eV": {"r²SCAN": 99.16, "RPBE": 99.26, "PBEsol": 99.37}, "shifts": [{"from": "the substrate's own line", "eV": {"r²SCAN": -0.41, "RPBE": -0.41, "PBEsol": -0.4}, "initial-state_part_in_r²SCAN_eV": -0.47, "final-state_part_in_r²SCAN_eV": 0.06}], "in_r²SCAN": {"bader_charge_without_and_with_the_hole_e": [0.89, -0.08], "correction_for_the_hole's_images_already_included_eV": 0.0}}], "agreement_of_the_functionals": {"shifts_whose_sign_they_agree_on": 8, "shifts_whose_sign_they_disagree_on": 0, "their_mean_span": "0.09 eV, or 5% of the shifts' mean size"}, "clean_face's_top_atoms'_binding_energies_in_r²SCAN_eV": ["Si bonded to 4 Ni and Si, 0.0 Å deep: 98.99", "Ni bonded to 4 Si, 0.0 Å deep: 852.90", "Si bonded to 5 Ni, 0.0 Å deep: 99.49", "Ni bonded to 5 Si, 0.1 Å deep: 852.82", "Ni bonded to 6 Si, 1.4 Å deep: 853.49", "Si bonded to 6 Ni and Si, 1.7 Å deep: 99.35", "Ni bonded to 6 Si, 2.0 Å deep: 853.55"], "structure": {"about": "In Å, with z along the outward normal. The atoms with lines are numbered, and the rest of the species and the slab's nearest atoms follow.", "cell_ang": [[10.179, 0.0, 0.0], [0.0, 11.095, 0.0], [0.0, 0.0, 21.0]], "atoms": ["O1 0.00 0.00 0.00", "C2 -1.36 -0.20 0.22", "O3 -1.91 1.17 0.26", "C4 -1.59 -0.84 1.57", "C5 -0.93 -2.20 1.73", "Ni6 -1.42 2.34 -1.39", "Si7 0.32 0.84 -1.44", "Si8 -2.13 -1.21 -1.34", "H -1.06 -2.58 2.74", "H -1.36 -2.94 1.04", "H 0.14 -2.14 1.52", "H -2.67 -0.92 1.73", "H -1.19 -0.14 2.32", "H -2.89 1.13 0.29", "Si -0.44 3.49 -3.03", "Ni 1.18 2.94 -1.59", "Si -2.89 1.68 -3.01", "Ni -3.87 -2.70 -1.51", "Si -2.24 4.50 -1.43", "Ni 1.31 -0.53 -3.03", "Ni -1.37 -3.39 -1.58", "Ni -1.23 0.14 -3.07", "Ni -3.75 -0.50 -2.94", "Si -0.38 -2.02 -3.00", "Si -4.76 0.85 -1.41", "Si 2.21 1.62 -3.02", "Ni -3.93 3.00 -1.54", "Si 0.36 0.70 -4.72", "Ni 1.20 -2.71 -1.56", "Si -2.94 -3.94 -3.09", "Ni -1.33 2.20 -4.74", "Si -2.20 -1.11 -4.72", "Si 2.94 -1.31 -1.48"]}, "run_times": ["the ground state of a slab in VASP, in PBEsol and then RPBE and then r²SCAN (91 atoms): 1,841 s on 16 vCPUs (AMD EPYC).", "a core hole of a slab in VASP, in PBEsol and then RPBE and then r²SCAN, 8 runs (91 atoms): 1,137 to 2,472 s each on 16 vCPUs (AMD EPYC, Intel Xeon)."]}